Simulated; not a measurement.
{"formula": "CdInSbTe", "space_group": "R3m", "property": "surface energy and band edges", "of": {"face": "(1 0 -1 1)", "terminations": ["half a plane of Cd, with Te at 1.49 Å beneath it as cut", "half a plane of Cd, with Sb at 0.48 Å beneath it as cut"]}, "method": {"name": "r²SCAN+rVV10 on a slab", "program": "dft"}, "notes": ["The cut leaves half of one plane on each side, and a face that ends in a whole plane can have very different values.", "The cut breaks 4.2 Cd–Te (2.85 Å), 2.8 In–Sb (2.81 Å) and 1.4 Cd–Sb (2.79 Å) bonds per nm², for the two new faces together.", "The slab's two sides differ, so its energy and stress are their means, and any pair of numbers is in the order of the terminations.", "The slab is bare and stoichiometric. A learned potential (PET-OMat) chose its cut.", "The values leave out spin–orbit coupling.", "The remaining notes are on the crystal's structure and ground state.", "The ground state's two gaps alone don't show whether spin–orbit coupling has inverted the bands.", "Without spin–orbit coupling, a narrow gap in r²SCAN+rVV10 of a compound of Sb, Te, Hg or Tl can be too wide as well as too narrow.", "With spin–orbit coupling a gap in r²SCAN+rVV10 is usually too narrow, unless the bands are inverted, so it needn't be nearer the real one than the gap without."], "caution": "Some of these results are doubtful; see the notes after them.", "values": {"mean_surface_energy_J_per_m2": null, "ionisation_energy_eV": null, "electron_affinity_eV": null}, "structure": {"cell": {"a": 4.605, "c": 22.666}, "sites": [["Cd", "3a", 0, 0, 0], ["In", "3a", 0, 0, 0.4961], ["Sb", "3a", 0, 0, 0.123], ["Te", "3a", 0, 0, 0.6217]], "relaxed_in": "r²SCAN+rVV10", "starting_structure": "a calculated one, made by putting other elements into a structure from the Materials Project or the Crystallography Open Database and relaxing it with the learned potential PET-OMat", "slab": {"atoms": 48, "thickness_A": 23.6, "surface_cell": {"a": 8.01, "b": 9.21, "gamma": 73.3}}}, "ground_state": {"method": "r²SCAN+rVV10", "program": "dft", "energy_above_hull_meV_per_atom": 17, "magnetic_order": "none"}, "notes_on_the_results": {"notes": ["As cut, the slab seems to have an electric field inside, from a polar cut or from charge that passes between its sides, and it wasn't relaxed. Another termination of this face needn't have one. Such a field tilts a slab's levels, and makes its energy depend on its thickness. So its figures are unreliable, and none is given as a value."], "on_the_method": {"known_error": "None applies, since it gives no value."}}, "run_times": {"this_property": ["The learned potential PET-OMat, first guess at the structure, which DFT may not use (4 atoms): 9 s on 4 vCPUs (AMD EPYC).", "The learned potential PET-OMat, screening and relaxations of candidate slabs, 3 runs (at most 128 atoms): from 29 s (1 face) to 2.1 min (12 faces) on 16 vCPUs (Intel Xeon), summing to 3.3 min.", "r²SCAN+rVV10 relaxation in a fixed cell (28 atoms, 9 k-points, cell with vacuum, 4 steps): 48 s on 4 vCPUs (AMD EPYC 9R45).", "r²SCAN+rVV10 relaxation in a fixed cell, 5 runs (cell with vacuum): from 30 s (28 atoms, 10 k-points, 4 steps) to 1.9 min (24 atoms, 40 k-points, 4 steps) on 16 vCPUs (AMD EPYC), summing to 5.0 min.", "r²SCAN+rVV10 relaxation in a fixed cell (40 atoms, 10 k-points, cell with vacuum, 5 steps): 6 s on one H100 GPU.", "r²SCAN+rVV10 single point, 15 runs: from 15 s (16 atoms, 15 k-points, cell with vacuum) to 4.1 min (48 atoms, 42 k-points, cell with vacuum) on 16 vCPUs (AMD EPYC), summing to 17 min.", "r²SCAN+rVV10 single point, 5 runs: from 17 s (4 atoms, 315 k-points) to 1.8 min (4 atoms, 1,428 k-points) on 4 vCPUs, summing to 3.5 min.", "r²SCAN+rVV10 single point with band energies, 2 runs (40 atoms, cell with vacuum): 2.0 min (16 k-points, bands at 20 k-points) and 2.2 min (21 k-points, bands at 18 k-points) on 16 vCPUs (AMD EPYC).", "r²SCAN+rVV10 single point with band energies, 2 runs (4 atoms, bands at 1 k-point): 9 s (196 k-points) and 11 s (108 k-points) on 4 vCPUs.", "HSE06 single point (4 atoms, 108 k-points): 15 s on 16 vCPUs (AMD EPYC).", "HSE06 single point, 3 runs (cell with vacuum): from 12 min (16 atoms, 15 k-points) to 16 min (28 atoms, 8 k-points) on 16 vCPUs (AMD EPYC), summing to 41 min.", "Together these used 19 vCPU-hours and 6 s of an H100.", "These runs were for 4 cuts of its faces together."]}}